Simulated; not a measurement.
{"formula": "La2Pt4InSn", "space_group": "P-3m1", "property": "optical response and colour of a metal", "method": {"name": "r²SCAN", "program": "dft", "known_error": "In our tests on 21 metals, its reflectance near 633 nm missed the measured one by 4 percentage points in the median, but by 19 to 28 in copper, TiN and AuAl₂, and in an earlier test by 38 in VN."}, "notes": ["The spectrum is that of independent particles, without local fields or spin–orbit coupling. The free electrons' damping isn't calculated, but taken as 0.1 eV. The transitions between bands are smeared by 0.1 eV, and their lifetimes, which would smooth peaks and dips, are left out.", "A reflectance is a flat surface's at normal incidence, and the colour is that of its mirror reflection in daylight. They and ε are means over polarisations. The film is free-standing and has that mean ε, and the sunlight is AM1.5G. The sphere is far smaller than the wavelength, and a value for a range is a mean over photon energy. The dip is the lowest clear local minimum from 390 to 750 nm, and its place is only rough.", "r²SCAN misplaces the f levels of La, so the transitions from or to them are unreliable.", "The lowest plasmon is taken as the first energy at which ε₁ rises through zero with an ε₂ under 2, or under 5 if that zero is sharp. The strongest peak of energy loss can lie far higher. Over 8 eV ε₁ often grazes zero, so the plasmon can be many eV wide, and another zero could have counted. Its energy hasn't been tested against measurement."], "structure": {"cell": {"a": 4.617, "c": 9.564}, "sites": [["La", "2d", "1/3", "2/3", 0.249], ["Pt", "2d", "1/3", "2/3", 0.5796], ["Pt", "2d", "1/3", "2/3", 0.9194], ["In", "1a", 0, 0, 0], ["Sn", "1b", 0, 0, 0.5]], "relaxed_in": "r²SCAN", "starting_structure": "a calculated one from the Open Quantum Materials Database"}, "values": {"unscreened_plasma_energy_of_free_electrons_eV": 4.74, "least_unscreened_plasma_energy_over_polarisations_eV": 3.79, "polarisation_of_plasmon_and_onset": "across c", "lowest_plasmon_eV": 12.39, "interband_onset_eV": null, "reflectance_percent": {"450 nm": 42, "550 nm": 39, "633 nm": 53, "650 nm": 56}, "permittivity_at_633_nm": {"ε1": -3.9, "ε2": 9.4}, "dip_in_reflectance": {"wavelength_nm": 520, "reflectance_percent": 38}, "interband_ε2": {"0.5 eV": 81, "0.75 eV": 38, "1 eV": 28, "1.25 eV": 20, "1.5 eV": 14, "2 eV": 8.9, "3 eV": 11, "5 eV": 8.6}, "plasmonic_quality_−ε1/ε2_at_633_nm": 0.42, "colour_CIELAB": {"L*": 71, "a*": 10, "b*": 1, "C*": 10}, "sunlight_absorbed_by_an_opaque_piece_percent": 40, "daylight_through_a_10_nm_film_percent": 43, "width_of_hyperbolic_range_eV": 0.0, "absorption_of_a_small_sphere_in_water_um2_per_um3": {"400 to 700 nm": 22, "700 to 1350 nm": 6.1}, "mean_interband_ε2_from_800_to_2500_nm": 31}, "ground_state": {"method": "r²SCAN", "program": "dft", "energy_above_hull_meV_per_atom": 32, "magnetic_order": "none"}, "notes_on_the_results": {"notes": ["The free electrons' plasma energy is 4.74 eV (5.2 across c and 3.8 along c). The plasmon is given for light polarised across c, where the crystal conducts best. That polarisation's ε₁ first rises through zero at 2.21 eV, but with an ε₂ of 8.6 that is too damped to count as a plasmon. The lowest zero that is sharp, or has little loss, is the plasmon at 12.39 eV.", "Up to 8 eV, the mean ε₂ of the transitions between bands has a local peak of 11 at 2.8 eV. For light polarised across c, the ε₂ of the transitions between bands is already over 1 at 0.3 eV, the lowest energy that is looked at, so no onset is given. A clear window, in which it stays under 1 just above the plasmon, is looked for only where the plasmon lies under 5 eV.", "At 633 nm, depending on the polarisation, it reflects 54% across c and 51% along c, a contrast of 3 points.", "Between 0.5 and 5 eV, a small sphere of it in water absorbs with its most prominent peak at 2.08 eV, where its cross-section for each volume is 25 μm² per μm³ and ε is −2.1 + 8.1i for the polarisation that absorbs most. By 5 eV that cross-section has risen further, to 50. The sphere's plasmon needs ε₁ near −3.5 and a small ε₂.", "From 6.98 eV to 7.64 eV, ε₁ is negative for one polarisation and positive for another, and that is the widest of several such stretches. But to count as hyperbolic it has to be larger in size than ε₂ in both, and no such range is 0.05 eV wide. Within that stretch it comes nearest at 7.12 eV, where ε is −2.3 + 4.1i across c and 0.36 + 5.4i along c."]}, "run_times": {"this_property": ["r²SCAN single point with independent-particle optics (8 atoms, 450 k-points, 157 bands, k·p interpolation between the k-points): 2.2 min on 4 vCPUs (AMD EPYC)."]}}